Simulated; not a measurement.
{"formula": "MoN", "space_group": "P6_3mc", "property": "relaxed structure and ground state", "method": {"name": "rVV10", "program": "VASP 6.6.1", "in_general": "The crystal is relaxed with density functional theory in VASP, a plane-wave PAW code, using rVV10, a nonlocal van der Waals functional, with spin. DFT starts from a learned potential's guess (PET-MAD or PET-OMat) where that lies near the starting structure, and from the starting structure too where the guess goes far. A few collinear magnetic orders are tried wherever a moment survives, and the relaxation keeps the starting symmetry unless such an order lowers it. All this is at 0 K, for perfectly ordered crystals, without zero-point energy, spin–orbit coupling or a Hubbard U. VASP gives the energies, forces and stresses, and our own optimiser moves the atoms and the cell, with the stress corrected for the finite cutoff."}, "structure": {"cell": {"a": 5.806, "c": 5.714}, "sites": [["Mo", "2a", 0, 0, 0], ["Mo", "6c", 0.4879, 0.5121, 0.0076], ["N", "2b", "1/3", "2/3", 0.7339], ["N", "6c", 0.1665, 0.8335, 0.2632]], "relaxed_in": "rVV10", "starting_structure": "a measured one from the Crystallography Open Database", "before_relaxation": {"space_group": "P6_3mc", "cell": {"a": 5.737, "c": 5.619}, "sites": [["Mo", "2a", 0, 0, 0], ["Mo", "6c", 0.4885, 0.5115, 0], ["N", "2b", "1/3", "2/3", 0.73], ["N", "6c", 0.1676, 0.8324, 0.2575]]}}, "values": {"volume_Å3_per_atom": 10.43, "density_g_per_cm3": 8.76, "formation_energy_eV_per_atom": -0.43, "band_gap_eV": 0.0, "magnetic_order": "none"}, "measured": ["Measured at an unlisted temperature: a = 5.737 Å and c = 5.619 Å (Bull et al., Journal of Solid State Chemistry 177, 1488, 2004; COD 1532798). The relaxed volume is 4.2% larger. In the measured cell, the relaxed fractional coordinates put every atom within 0.04 Å of its measured place."], "notes_on_the_results": {"notes": ["Relaxed MoN: space group P6_3mc, 16 atoms in the primitive cell, 10.43 Å³ per atom, 8.76 g/cm³", "Neighbours: Mo1 has 6 N (3 at 2.15 and 3 at 2.25 Å) and 8 Mo (2 at 2.86 and 6 at 2.91 Å) [MoN₆ octahedron, angles 80 to 98°]. Mo2 has 6 N (2 at 2.18, 2 at 2.21 and 2 at 2.23 Å) and 8 Mo at 2.69 to 3.11 Å [MoN₆ octahedron, angles 81 to 104°]. N1 has 6 Mo at 2.21 Å. N2 has 6 Mo at 2.15 to 2.25 Å.", "Formation energy: −0.430 eV per atom, from bcc Mo (space group Im-3m) and N₂ molecules.", "Magnetism: no moments. No lower state came from starting with parallel spins.", "Band gap (rVV10): none, so it is a metal. The density of states at the Fermi level, averaged over about 0.1 eV, is 0.38 per eV per atom."]}, "run_times": {"this_calculation": ["VASP, rVV10 single point, 3 runs (16 atoms, light settings): from 61 s (6×6×6 k-mesh) to 1.7 min (6×6×6 k-mesh, spin-polarised) on 32 vCPUs, summing to 3.9 min.", "The learned potential PET-OMat, finite-difference Hessian to precondition DFT's relaxation, 2 runs (16 atoms): 10 s each on 4 vCPUs.", "VASP, rVV10 relaxation, 2 runs (16 atoms): 3.7 min (7×7×7 k-mesh, 4 steps) and 37 min (150 k-points, 7 steps) on 32 vCPUs.", "VASP, rVV10 single point with band energies (16 atoms, 7×7×7 k-mesh, bands at 80 k-points): 2.7 min on 32 vCPUs (Intel Xeon).", "Together these used 25 vCPU-hours."]}}